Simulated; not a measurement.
{"material": "amorphous Nb₀.₈Ti₀.₂O₂.₄ on Si", "family": "amorphous insulators on silicon, germanium and other cubic channels", "design": {"channel": "Si", "host": "Nb", "guest": "Ti", "share": 0.2, "nitrogen": 0}, "what": "one periodic stack of amorphous Nb₀.₈Ti₀.₂O₂.₄ and Si(001), with two interfaces", "formula": "Nb28Ti7O100Si88", "method": "A stack is periodic, with two abrupt interfaces on Si(001), and has no native oxide, interlayer, hydrogen or fixed charge. The insulator has just enough extra anions to take the electrons of the faces' cut bonds. The insulator was melted and quenched between the faces by the learned potential PET-MAD, with every mass set to 25 u, under restraints that keep the channel whole, its back bonds free of anions, the anions apart and the film unpolarised. Then r²SCAN relaxed it for up to about eight steps at one k-point, with the channel's inner planes held, and lined up the two sides by the potentials at their atoms. The insulator's edges are medians over 6 cells of the glass alone, which PET-MAD quenched and r²SCAN relaxed. They are from PBE0 with 1/ε∞ of exact exchange, in one snapshot of PET-MAD's zero-point and 300 K vibrations. The channel's edges are HSE06's at r²SCAN's lattice, with the valence edge raised as spin–orbit coupling raises r²SCAN's. The code is our DFT code, but for the channel's lattice and spin–orbit shift and the glass's ε∞, which are VASP's.", "check_against_measurements": {"summary": "This method failed its check, against internal photoemission from one group on 12 channels and photoemission from seven groups on silicon. Between channels, a change in the insulator's conduction edge over the channel's valence edge was 0.68 eV off (root mean square), where 0.5 was allowed and predicting no change gives 0.70. A change of insulator was 0.69 eV off for electrons, against 0.64, and 0.87 for holes, against 0.92. Without silica, both were about twice as far off as predicting no change. Against internal photoemission, the conduction edges of insulators other than silica lay 0.5 eV too low on silicon, on average, and 0.5 eV too high on germanium. Barriers for holes were 0.7 eV too high on average, and Al₂O₃'s and HfO₂'s on silicon 0.9 to 2.3 eV too high. Nine of the alloy channels weren't compared, SiGe among them. The channel's gap, which the barrier for electrons subtracts, is unchecked, as are the density, the permittivity and the bonds.", "properties": {}}, "caveats": ["The potential feels no long-range field, and it sets where the ions near the interface end up, and so the interface's dipole. Melting eight pairs again in r²SCAN moved their mean barriers by up to 0.7 eV, and the standard errors leave that out.", "A stack has a gap if r²SCAN gives it over 0.3 eV at its one k-point. The others are averaged in, and the mean is unsound if they are the majority.", "By our own rule, a cell is partly crystallised if its cations' strongest Bragg peak is over half a perfect crystal's. Glassy ones have 0.15 to 0.4 of it, and some lie between.", "The hybrid's gaps of these glasses can miss those of real films by about 2 eV either way. Silica's is 9.9 eV against a measured 8.9 (Afanas'ev and Stesmans, 2000)."], "this_stack": {"electron_barrier_ev": 0.117, "hole_barrier_ev": 4.061, "r2scan_gap_at_one_k_point_ev": 0.537}, "mean_of_all_stacks": {"electron_barrier_ev": null, "hole_barrier_ev": null, "percent_with_a_gap": 40.0}, "partly_crystallised": false, "strongest_bragg_peak_of_the_cations": 0.252, "mean_atom_of_the_channel_faces": {"bonds_to_insulator_anions": 2.062, "bonds_to_insulator_cations": 0.062, "bonds_along_the_face": 0.0, "share_with_under_four_bonds": 0.0}, "largest_force_left_ev_angstrom": 0.107, "quench_ps": 13.8, "structure_from_learned_potential": {"lattice_angstrom": [[10.88, 0.0, 0.0], [0.0, 10.88, 0.0], [0.0, 0.0, 39.812]], "sites_fractional": [["Si", 0.9719, 0.9745, 0.3389], ["Si", 0.2701, 0.2777, 0.3426], ["Si", 0.0437, 0.5454, 0.3423], ["Si", 0.2484, 0.746, 0.3329], ["Si", 0.4572, 0.9546, 0.3425], ["Si", 0.7678, 0.2649, 0.3374], ["Si", 0.4835, 0.4777, 0.3433], ["Si", 0.7711, 0.7655, 0.3411], ["Si", 0.1285, 0.384, 0.3087], ["Si", 0.3702, 0.1206, 0.3105], ["Si", 0.1204, 0.8786, 0.3045], ["Si", 0.3831, 0.6172, 0.3057], ["Si", 0.6199, 0.3728, 0.3071], ["Si", 0.8717, 0.1194, 0.3054], ["Si", 0.6193, 0.8692, 0.3093], ["Si", 0.8826, 0.626, 0.3081], ["Si", 0.0026, 0.2521, 0.2744], ["Si", 0.2496, 0.0044, 0.273], ["Si", 0.9978, 0.7496, 0.2719], ["Si", 0.2517, 0.4989, 0.2723], ["Si", 0.4967, 0.244, 0.2742], ["Si", 0.7423, 0.9958, 0.2734], ["Si", 0.5022, 0.7481, 0.2728], ["Si", 0.7508, 0.5004, 0.2744], ["Si", 0.125, 0.125, 0.2391], ["Si", 0.375, 0.375, 0.2391], ["Si", 0.125, 0.625, 0.2391], ["Si", 0.375, 0.875, 0.2391], ["Si", 0.625, 0.125, 0.2391], ["Si", 0.875, 0.375, 0.2391], ["Si", 0.625, 0.625, 0.2391], ["Si", 0.875, 0.875, 0.2391], ["Si", 0.0, 0.0, 0.205], ["Si", 0.25, 0.25, 0.205], ["Si", 0.0, 0.5, 0.205], ["Si", 0.25, 0.75, 0.205], ["Si", 0.5, 0.0, 0.205], ["Si", 0.75, 0.25, 0.205], ["Si", 0.5, 0.5, 0.205], ["Si", 0.75, 0.75, 0.205], ["Si", 0.125, 0.375, 0.1708], ["Si", 0.375, 0.125, 0.1708], ["Si", 0.125, 0.875, 0.1708], ["Si", 0.375, 0.625, 0.1708], ["Si", 0.625, 0.375, 0.1708], ["Si", 0.875, 0.125, 0.1708], ["Si", 0.625, 0.875, 0.1708], ["Si", 0.875, 0.625, 0.1708], ["Si", 0.0, 0.25, 0.1366], ["Si", 0.25, 0.0, 0.1366], ["Si", 0.0, 0.75, 0.1366], ["Si", 0.25, 0.5, 0.1366], ["Si", 0.5, 0.25, 0.1366], ["Si", 0.75, 0.0, 0.1366], ["Si", 0.5, 0.75, 0.1366], ["Si", 0.75, 0.5, 0.1366], ["Si", 0.125, 0.125, 0.1025], ["Si", 0.375, 0.375, 0.1025], ["Si", 0.125, 0.625, 0.1025], ["Si", 0.375, 0.875, 0.1025], ["Si", 0.625, 0.125, 0.1025], ["Si", 0.875, 0.375, 0.1025], ["Si", 0.625, 0.625, 0.1025], ["Si", 0.875, 0.875, 0.1025], ["Si", 0.0016, 0.9996, 0.0669], ["Si", 0.2405, 0.2588, 0.0685], ["Si", 0.9969, 0.5027, 0.0682], ["Si", 0.2466, 0.7528, 0.0678], ["Si", 0.4974, 0.0015, 0.0676], ["Si", 0.7517, 0.2491, 0.0675], ["Si", 0.5021, 0.4988, 0.0699], ["Si", 0.7412, 0.7585, 0.0689], ["Si", 0.1121, 0.3785, 0.032], ["Si", 0.3677, 0.1306, 0.0366], ["Si", 0.1246, 0.8719, 0.0306], ["Si", 0.3747, 0.6223, 0.0376], ["Si", 0.6264, 0.3777, 0.0348], ["Si", 0.8806, 0.1307, 0.0329], ["Si", 0.6177, 0.878, 0.0316], ["Si", 0.8689, 0.6339, 0.0371], ["Si", 0.0169, 0.2308, 0.9894], ["Si", 0.2302, 0.0283, 0.0008], ["Si", 0.966, 0.769, 0.9992], ["Si", 0.2653, 0.4897, 0.0015], ["Si", 0.4705, 0.2786, 0.0045], ["Si", 0.7709, 0.9852, 0.0006], ["Si", 0.5112, 0.7199, 0.0008], ["Si", 0.7309, 0.5279, 0.0026], ["O", 0.9895, 0.1325, 0.768], ["Nb", 0.8532, 0.2621, 0.7432], ["O", 0.7601, 0.0755, 0.6465], ["O", 0.3256, 0.6662, 0.48], ["O", 0.5995, 0.789, 0.4919], ["O", 0.843, 0.9343, 0.4653], ["Nb", 0.8825, 0.2007, 0.6714], ["Nb", 0.7305, 0.8461, 0.708], ["O", 0.1355, 0.8919, 0.9317], ["O", 0.0298, 0.9327, 0.874], ["O", 0.0268, 0.2216, 0.8364], ["O", 0.3845, 0.7861, 0.8296], ["O", 0.0216, 0.0345, 0.3745], ["O", 0.5443, 0.5298, 0.3776], ["Nb", 0.8778, 0.9408, 0.8568], ["O", 0.1144, 0.1164, 0.9896], ["Nb", 0.3699, 0.8939, 0.4103], ["O", 0.2925, 0.9367, 0.8856], ["O", 0.722, 0.053, 0.9662], ["O", 0.4343, 0.7375, 0.9664], ["O", 0.2498, 0.0191, 0.408], ["Nb", 0.4168, 0.9314, 0.8515], ["Nb", 0.8805, 0.3746, 0.391], ["O", 0.3983, 0.8947, 0.4555], ["O", 0.7553, 0.6642, 0.915], ["O", 0.2044, 0.9483, 0.8076], ["O", 0.7519, 0.2354, 0.7058], ["O", 0.5212, 0.242, 0.9677], ["O", 0.049, 0.8645, 0.7544], ["O", 0.7593, 0.6976, 0.4439], ["O", 0.6843, 0.4791, 0.803], ["O", 0.5024, 0.6973, 0.9048], ["O", 0.1919, 0.3612, 0.8964], ["O", 0.7895, 0.6451, 0.7733], ["Nb", 0.575, 0.4198, 0.8341], ["O", 0.8906, 0.2398, 0.8934], ["Nb", 0.8513, 0.2549, 0.8425], ["O", 0.9385, 0.9071, 0.8091], ["O", 0.4807, 0.1392, 0.7579], ["O", 0.2246, 0.6934, 0.7827], ["Nb", 0.65, 0.6084, 0.4114], ["O", 0.6237, 0.6247, 0.991], ["Nb", 0.1794, 0.7064, 0.4542], ["O", 0.4427, 0.4591, 0.9309], ["O", 0.2051, 0.232, 0.3773], ["O", 0.9896, 0.2653, 0.411], ["O", 0.5106, 0.7563, 0.4161], ["O", 0.3779, 0.3759, 0.3526], ["Nb", 0.8605, 0.9146, 0.548], ["O", 0.8718, 0.8722, 0.3506], ["O", 0.9791, 0.2447, 0.7109], ["O", 0.5496, 0.8982, 0.7804], ["O", 0.3462, 0.8445, 0.3533], ["O", 0.4469, 0.3443, 0.8729], ["Ti", 0.3869, 0.194, 0.7947], ["O", 0.4804, 0.3249, 0.8016], ["O", 0.6391, 0.2238, 0.9123], ["Nb", 0.6371, 0.7097, 0.8783], ["Nb", 0.2851, 0.3948, 0.8574], ["Nb", 0.0469, 0.2951, 0.9177], ["O", 0.8983, 0.4618, 0.8406], ["O", 0.9847, 0.6867, 0.9649], ["Nb", 0.1143, 0.8192, 0.8004], ["O", 0.09, 0.331, 0.9622], ["O", 0.756, 0.248, 0.3782], ["Ti", 0.9967, 0.9747, 0.4785], ["Ti", 0.0163, 0.588, 0.8488], ["O", 0.9565, 0.4558, 0.9121], ["Nb", 0.8681, 0.9526, 0.6407], ["Nb", 0.1006, 0.245, 0.7933], ["O", 0.1234, 0.7462, 0.8456], ["O", 0.8021, 0.7949, 0.8631], ["O", 0.7557, 0.1096, 0.7634], ["Nb", 0.9187, 0.9686, 0.7602], ["O", 0.8468, 0.7708, 0.5201], ["O", 0.8381, 0.3021, 0.7959], ["O", 0.7207, 0.7035, 0.3752], ["Nb", 0.4795, 0.7241, 0.4639], ["Ti", 0.3774, 0.6214, 0.9357], ["Ti", 0.3646, 0.6516, 0.8032], ["O", 0.2551, 0.5627, 0.9662], ["Nb", 0.64, 0.7303, 0.7801], ["O", 0.5482, 0.5714, 0.4507], ["O", 0.4309, 0.0773, 0.827], ["O", 0.15, 0.6507, 0.3508], ["O", 0.6489, 0.7155, 0.7227], ["O", 0.0012, 0.6745, 0.8951], ["O", 0.7595, 0.8711, 0.7591], ["O", 0.2455, 0.2035, 0.7693], ["O", 0.5647, 0.8939, 0.8695], ["O", 0.8013, 0.8139, 0.6644], ["O", 0.3614, 0.3759, 0.9958], ["O", 0.8775, 0.9666, 0.7139], ["Nb", 0.7797, 0.14, 0.9276], ["O", 0.2546, 0.2718, 0.8272], ["O", 0.984, 0.6294, 0.8052], ["O", 0.261, 0.6765, 0.9052], ["O", 0.8061, 0.0921, 0.8375], ["O", 0.8766, 0.3717, 0.3411], ["O", 0.1172, 0.1358, 0.9148], ["O", 0.3054, 0.0038, 0.9661], ["O", 0.9831, 0.0044, 0.5234], ["O", 0.6827, 0.3043, 0.8509], ["O", 0.9958, 0.5013, 0.3794], ["O", 0.0843, 0.8352, 0.4729], ["O", 0.8687, 0.8781, 0.9885], ["O", 0.0902, 0.5797, 0.4476], ["O", 0.3915, 0.5189, 0.8324], ["Nb", 0.1074, 0.1267, 0.4056], ["O", 0.8952, 0.3179, 0.6435], ["Nb", 0.6049, 0.0288, 0.7551], ["O", 0.8453, 0.4339, 0.745], ["O", 0.7623, 0.4727, 0.4134], ["O", 0.2472, 0.7615, 0.4125], ["O", 0.8922, 0.9017, 0.5955], ["O", 0.8044, 0.0086, 0.9011], ["Nb", 0.8904, 0.5898, 0.9339], ["Nb", 0.1344, 0.7894, 0.8953], ["Nb", 0.4778, 0.2895, 0.9226], ["O", 0.9145, 0.2079, 0.9565], ["O", 0.6308, 0.7252, 0.8251], ["O", 0.1545, 0.5043, 0.8449], ["O", 0.4871, 0.9846, 0.3817], ["O", 0.6236, 0.5461, 0.8661], ["O", 0.3632, 0.1675, 0.9166], ["O", 0.609, 0.9702, 0.7097], ["Nb", 0.864, 0.4994, 0.7906], ["O", 0.487, 0.6465, 0.7727], ["O", 0.9911, 0.0544, 0.6548], ["O", 0.069, 0.0882, 0.4508], ["Ti", 0.2433, 0.0336, 0.9242], ["Ti", 0.764, 0.7949, 0.4797], ["O", 0.724, 0.9876, 0.5417], ["O", 0.8078, 0.495, 0.9682], ["O", 0.0482, 0.3932, 0.7806]]}, "structure_after_r2scan": {"lattice_angstrom": [[10.88, 0.0, 0.0], [0.0, 10.88, 0.0], [0.0, 0.0, 39.812]], "sites_fractional": [["Si", 0.9716, 0.9767, 0.3389], ["Si", 0.2733, 0.2805, 0.3425], ["Si", 0.0441, 0.5472, 0.3426], ["Si", 0.248, 0.7472, 0.3334], ["Si", 0.4585, 0.9574, 0.3416], ["Si", 0.769, 0.2685, 0.3373], ["Si", 0.4837, 0.4796, 0.343], ["Si", 0.7732, 0.769, 0.341], ["Si", 0.129, 0.3854, 0.3092], ["Si", 0.3701, 0.1223, 0.3104], ["Si", 0.1205, 0.88, 0.3049], ["Si", 0.3824, 0.6188, 0.3061], ["Si", 0.6206, 0.3748, 0.3073], ["Si", 0.8718, 0.1218, 0.3057], ["Si", 0.62, 0.8701, 0.3092], ["Si", 0.8834, 0.6279, 0.3084], ["Si", 0.0036, 0.2534, 0.2744], ["Si", 0.2496, 0.0046, 0.2729], ["Si", 0.9984, 0.7505, 0.272], ["Si", 0.252, 0.4993, 0.2724], ["Si", 0.4974, 0.2454, 0.274], ["Si", 0.7436, 0.9968, 0.2733], ["Si", 0.5022, 0.7482, 0.2728], ["Si", 0.7522, 0.5019, 0.2743], ["Si", 0.125, 0.125, 0.2391], ["Si", 0.375, 0.375, 0.2391], ["Si", 0.125, 0.625, 0.2391], ["Si", 0.375, 0.875, 0.2391], ["Si", 0.625, 0.125, 0.2391], ["Si", 0.875, 0.375, 0.2391], ["Si", 0.625, 0.625, 0.2391], ["Si", 0.875, 0.875, 0.2391], ["Si", 0.0, 0.0, 0.205], ["Si", 0.25, 0.25, 0.205], ["Si", 0.0, 0.5, 0.205], ["Si", 0.25, 0.75, 0.205], ["Si", 0.5, 0.0, 0.205], ["Si", 0.75, 0.25, 0.205], ["Si", 0.5, 0.5, 0.205], ["Si", 0.75, 0.75, 0.205], ["Si", 0.125, 0.375, 0.1708], ["Si", 0.375, 0.125, 0.1708], ["Si", 0.125, 0.875, 0.1708], ["Si", 0.375, 0.625, 0.1708], ["Si", 0.625, 0.375, 0.1708], ["Si", 0.875, 0.125, 0.1708], ["Si", 0.625, 0.875, 0.1708], ["Si", 0.875, 0.625, 0.1708], ["Si", 0.0, 0.25, 0.1366], ["Si", 0.25, 0.0, 0.1366], ["Si", 0.0, 0.75, 0.1366], ["Si", 0.25, 0.5, 0.1366], ["Si", 0.5, 0.25, 0.1366], ["Si", 0.75, 0.0, 0.1366], ["Si", 0.5, 0.75, 0.1366], ["Si", 0.75, 0.5, 0.1366], ["Si", 0.125, 0.125, 0.1025], ["Si", 0.375, 0.375, 0.1025], ["Si", 0.125, 0.625, 0.1025], ["Si", 0.375, 0.875, 0.1025], ["Si", 0.625, 0.125, 0.1025], ["Si", 0.875, 0.375, 0.1025], ["Si", 0.625, 0.625, 0.1025], ["Si", 0.875, 0.875, 0.1025], ["Si", 0.0046, 0.9961, 0.067], ["Si", 0.2428, 0.2568, 0.0686], ["Si", 0.9994, 0.5004, 0.0684], ["Si", 0.25, 0.7491, 0.0682], ["Si", 0.5006, 0.9981, 0.0681], ["Si", 0.7548, 0.2459, 0.0679], ["Si", 0.5059, 0.4949, 0.0697], ["Si", 0.743, 0.7564, 0.0687], ["Si", 0.1156, 0.3784, 0.0317], ["Si", 0.3707, 0.1257, 0.0377], ["Si", 0.1284, 0.8653, 0.0307], ["Si", 0.379, 0.6203, 0.0379], ["Si", 0.6318, 0.3718, 0.0343], ["Si", 0.8838, 0.1282, 0.0332], ["Si", 0.6189, 0.8755, 0.0309], ["Si", 0.8718, 0.6302, 0.0374], ["Si", 0.0266, 0.2264, 0.9933], ["Si", 0.2356, 0.0222, 0.0021], ["Si", 0.9678, 0.7647, 0.9998], ["Si", 0.2739, 0.4849, 0.0027], ["Si", 0.4741, 0.2703, 0.0056], ["Si", 0.7758, 0.982, 0.0022], ["Si", 0.5169, 0.7139, 0.0013], ["Si", 0.7364, 0.5234, 0.0031], ["O", 0.012, 0.11, 0.7701], ["Nb", 0.8768, 0.2337, 0.7436], ["O", 0.8013, 0.0341, 0.6461], ["O", 0.3288, 0.6763, 0.4795], ["O", 0.602, 0.8, 0.4916], ["O", 0.8426, 0.9449, 0.4665], ["Nb", 0.9173, 0.1589, 0.673], ["Nb", 0.7722, 0.8239, 0.7058], ["O", 0.1647, 0.8686, 0.9325], ["O", 0.0486, 0.9117, 0.8758], ["O", 0.0554, 0.2102, 0.8364], ["O", 0.4144, 0.7354, 0.8286], ["O", 0.0227, 0.0396, 0.3741], ["O", 0.5429, 0.534, 0.3776], ["Nb", 0.8973, 0.9273, 0.8587], ["O", 0.1164, 0.1056, 0.9929], ["Nb", 0.3711, 0.8995, 0.4089], ["O", 0.3055, 0.9115, 0.8826], ["O", 0.7348, 0.0526, 0.9668], ["O", 0.4406, 0.7276, 0.9662], ["O", 0.2487, 0.0188, 0.407], ["Nb", 0.4145, 0.8984, 0.8455], ["Nb", 0.8791, 0.3788, 0.3913], ["O", 0.4009, 0.9009, 0.4542], ["O", 0.7706, 0.6298, 0.9101], ["O", 0.2466, 0.8977, 0.8107], ["O", 0.7803, 0.197, 0.706], ["O", 0.5161, 0.225, 0.9681], ["O", 0.0756, 0.8439, 0.7563], ["O", 0.7614, 0.7041, 0.4436], ["O", 0.7125, 0.4606, 0.8017], ["O", 0.5284, 0.6802, 0.907], ["O", 0.2198, 0.3352, 0.8969], ["O", 0.8231, 0.6178, 0.7687], ["Nb", 0.5974, 0.3971, 0.8316], ["O", 0.9179, 0.2286, 0.893], ["Nb", 0.8791, 0.2433, 0.8443], ["O", 0.9611, 0.8845, 0.8106], ["O", 0.5025, 0.1066, 0.7543], ["O", 0.243, 0.6598, 0.781], ["Nb", 0.6481, 0.6129, 0.4105], ["O", 0.6289, 0.6187, 0.9907], ["Nb", 0.1847, 0.7027, 0.4517], ["O", 0.457, 0.4396, 0.9308], ["O", 0.2087, 0.2363, 0.3777], ["O", 0.9884, 0.2668, 0.411], ["O", 0.517, 0.7611, 0.4156], ["O", 0.3803, 0.3774, 0.3538], ["Nb", 0.8883, 0.9019, 0.5459], ["O", 0.8723, 0.8757, 0.3519], ["O", 0.0072, 0.2145, 0.7129], ["O", 0.5713, 0.8651, 0.7747], ["O", 0.3482, 0.8478, 0.3528], ["O", 0.4696, 0.3265, 0.8714], ["Ti", 0.4119, 0.1665, 0.7912], ["O", 0.5144, 0.2911, 0.7995], ["O", 0.6654, 0.2298, 0.9156], ["Nb", 0.6464, 0.695, 0.8762], ["Nb", 0.3075, 0.3679, 0.8568], ["Nb", 0.0738, 0.2804, 0.9202], ["O", 0.9217, 0.4403, 0.8406], ["O", 0.9843, 0.6852, 0.9643], ["Nb", 0.138, 0.7812, 0.8], ["O", 0.1186, 0.31, 0.9635], ["O", 0.7566, 0.2517, 0.3782], ["Ti", 0.0027, 0.9728, 0.4758], ["Ti", 0.0388, 0.5666, 0.8506], ["O", 0.9844, 0.4399, 0.9158], ["Nb", 0.9161, 0.9186, 0.6379], ["Nb", 0.1241, 0.229, 0.793], ["O", 0.1414, 0.7222, 0.8461], ["O", 0.8083, 0.7912, 0.8665], ["O", 0.7772, 0.0805, 0.7648], ["Nb", 0.9428, 0.9462, 0.7629], ["O", 0.8525, 0.7645, 0.5181], ["O", 0.8659, 0.281, 0.7955], ["O", 0.7245, 0.7059, 0.3753], ["Nb", 0.4831, 0.7327, 0.4633], ["Ti", 0.391, 0.6045, 0.937], ["Ti", 0.3895, 0.6146, 0.7991], ["O", 0.2666, 0.55, 0.9657], ["Nb", 0.6703, 0.7001, 0.7766], ["O", 0.5518, 0.579, 0.4515], ["O", 0.4451, 0.0462, 0.8224], ["O", 0.15, 0.6528, 0.3519], ["O", 0.6852, 0.6947, 0.7187], ["O", 0.0202, 0.6554, 0.8951], ["O", 0.7878, 0.8446, 0.7574], ["O", 0.2647, 0.179, 0.7681], ["O", 0.5625, 0.8659, 0.8652], ["O", 0.8578, 0.7851, 0.6646], ["O", 0.3696, 0.3713, 0.9971], ["O", 0.9107, 0.9512, 0.7155], ["Nb", 0.8015, 0.1343, 0.9293], ["O", 0.2807, 0.2466, 0.8256], ["O", 0.0057, 0.6094, 0.8061], ["O", 0.2828, 0.6549, 0.904], ["O", 0.836, 0.0797, 0.8384], ["O", 0.8765, 0.3764, 0.3415], ["O", 0.1377, 0.1151, 0.9172], ["O", 0.3126, 0.0045, 0.967], ["O", 0.007, 0.9939, 0.5214], ["O", 0.7092, 0.2921, 0.8515], ["O", 0.9955, 0.5038, 0.3799], ["O", 0.0769, 0.8268, 0.4682], ["O", 0.8727, 0.8754, 0.9893], ["O", 0.1069, 0.5678, 0.4464], ["O", 0.4085, 0.4791, 0.8262], ["Nb", 0.1079, 0.1339, 0.4047], ["O", 0.9282, 0.2769, 0.6455], ["Nb", 0.6301, 0.9987, 0.7515], ["O", 0.8687, 0.4049, 0.7438], ["O", 0.7616, 0.4779, 0.4134], ["O", 0.2563, 0.7591, 0.4109], ["O", 0.9368, 0.8751, 0.5926], ["O", 0.8276, 0.0034, 0.9021], ["Nb", 0.9031, 0.5749, 0.934], ["Nb", 0.1566, 0.7708, 0.8962], ["Nb", 0.4962, 0.2731, 0.9228], ["O", 0.9321, 0.2056, 0.9572], ["O", 0.6715, 0.7097, 0.821], ["O", 0.1765, 0.4822, 0.847], ["O", 0.489, 0.9892, 0.3809], ["O", 0.6164, 0.5361, 0.8604], ["O", 0.3911, 0.1413, 0.9127], ["O", 0.6479, 0.946, 0.7061], ["Nb", 0.8918, 0.4756, 0.789], ["O", 0.5179, 0.6129, 0.7706], ["O", 0.0331, 0.0216, 0.655], ["O", 0.0747, 0.0904, 0.4503], ["Ti", 0.2688, 0.0192, 0.9233], ["Ti", 0.7664, 0.8006, 0.4787], ["O", 0.7568, 0.987, 0.5467], ["O", 0.8163, 0.4889, 0.9688], ["O", 0.0755, 0.379, 0.7798]]}, "definitions": "The barrier for holes is the channel's valence edge less the insulator's, and that for electrons is the insulator's conduction edge less the channel's. By our own rule, the glass's valence edge passes over one filled level for every 20 anions, which in oxides usually puts it 0.2 to 0.7 eV under the highest, and with nitrogen can put it further. Its conduction edge passes over up to as many empty levels that are spread over fewer than ten atoms.", "notes_on_the_results": {"why_null": "Most of this design's stacks have no gap, so charge can cross their interfaces and pin the line-up. The mean barriers are left null, as are those of each stack with no gap."}, "run_times": ["r²SCAN and HSE06 on the channel's crystal in our DFT code (8 atoms): 26 s on 16 vCPUs (Intel Xeon).", "melt, quench and vibrations of the glass with PET-MAD, 6 runs (102 atoms): 1,759 to 2,333 s each on 4 vCPUs (AMD EPYC).", "r²SCAN relaxation of the glass in our DFT code, 6 runs (102 atoms): 398 to 823 s each on 16 vCPUs (AMD EPYC).", "levels of the glass in our DFT code, once with HSE06 and twice with dielectric-dependent PBE0, 6 runs (102 atoms): 441 to 710 s each on 16 vCPUs (AMD EPYC).", "melt and quench of the insulator on the channel with PET-MAD, 10 runs (223 atoms): 763 to 1,751 s each on 16 vCPUs (AMD EPYC, Intel Xeon).", "r²SCAN relaxation of the stack in our DFT code, 10 runs (223 atoms): 182 to 575 s each on 16 vCPUs (AMD EPYC, Intel Xeon)."]}